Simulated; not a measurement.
{"formula": "ScIrGe", "space_group": "Pnma", "property": "Seebeck coefficient against doping and temperature", "of": {"carriers": "holes"}, "method": {"name": "Boltzmann equation at a constant relaxation time, on r²SCAN's bands with spin–orbit coupling", "program": "The DFT code and BoltzTraP2 26.3.1", "known_error": "In our tests on six undoped semimetals at 300 K, it had the wrong sign in four, and missed the measured coefficients by 9 to 177 μV/K. In later tests with the DFT code on ScAs and WSi₂, whose bands overlap by over 1 eV, it had the right signs, and missed their small coefficients by up to 7 μV/K. Our only test on a doped crystal whose bands overlap by over 0.1 eV in r²SCAN was Cu₃SbSe₄, which is really a semiconductor, and there it missed measured coefficients by up to 340 μV/K."}, "notes": ["BoltzTraP2 interpolated the bands from 714 k-points that symmetry leaves distinct, and misses further points near the edges by about 2 meV.", "Each mass is that of one parabolic band with as many holes and the same conductivity or Seebeck coefficient. Those are of the holes alone, and count the undoped crystal's own among them.", "The values without an axis are for grains of all orientations side by side.", "While one sign of carrier conducts, the coefficient depends on how the relaxation time changes with energy, and not on its length. The second set of values has scattering in proportion to the density of states, which in doped crystals missed measurements by more, nearly always falling short, and sometimes had the wrong sign. Among undoped semimetals it had the measured sign in CoSi, NbP, NbAs, TaAs and ScAs, but on r²SCAN's bands not in Fe₂VAl.", "Doping only moves the Fermi level in the static crystal's bands, which is crude at 10²¹ per cm³. Phonon drag and polarons are left out, and whether the crystal can be so doped or so heated isn't calculated."], "caution": "Some of these results are doubtful; see the notes after them.", "values": {"net_doping_per_cm3": [1e+18, 1e+19, 1e+20, 1e+21], "seebeck_coefficient_microvolt_per_K": {"300 K": [-3, -3, -2, 7], "600 K": [-4, -3, -2, 11], "900 K": [-5, -5, -4, 11]}, "seebeck_coefficient_with_scattering_by_density_of_states_microvolt_per_K": {"300 K": [6, 6, 8, 19], "600 K": [6, 6, 7, 17], "900 K": [2, 2, 3, 7]}, "seebeck_coefficient_by_axis_microvolt_per_K": {"a": {"300 K": [-56, -56, -57, -62], "600 K": [-88, -88, -90, -96], "900 K": [-102, -102, -103, -105]}, "b": {"300 K": [-21, -21, -20, -3], "600 K": [-30, -30, -28, -1], "900 K": [-26, -26, -24, 4]}, "c": {"300 K": [34, 34, 32, 25], "600 K": [56, 56, 55, 42], "900 K": [59, 59, 59, 49]}}, "conductivity_over_relaxation_time_1e18_per_ohm_m_s": {"300 K": [53, 53, 53, 54], "600 K": [56, 56, 56, 57], "900 K": [60, 60, 60, 61]}, "conductivity_over_relaxation_time_by_axis_1e18_per_ohm_m_s": {"a": {"300 K": [33, 33, 31, 18], "600 K": [35, 35, 34, 22], "900 K": [39, 39, 37, 27]}, "b": {"300 K": [53, 52, 52, 46], "600 K": [57, 57, 56, 52], "900 K": [63, 63, 63, 60]}, "c": {"300 K": [74, 74, 76, 99], "600 K": [75, 76, 78, 98], "900 K": [78, 78, 80, 96]}}, "undoped_seebeck_coefficient_microvolt_per_K": {"300 K": -3, "600 K": -4, "900 K": -5}, "undoped_seebeck_coefficient_with_scattering_by_density_of_states_microvolt_per_K": {"300 K": 6, "600 K": 6, "900 K": 2}, "undoped_seebeck_coefficient_by_axis_microvolt_per_K": {"a": {"300 K": -56, "600 K": -88, "900 K": -102}, "b": {"300 K": -21, "600 K": -30, "900 K": -26}, "c": {"300 K": 34, "600 K": 56, "900 K": 59}}, "undoped_conductivity_over_relaxation_time_1e18_per_ohm_m_s": {"300 K": 53, "600 K": 56, "900 K": 60}, "undoped_conductivity_over_relaxation_time_by_axis_1e18_per_ohm_m_s": {"a": {"300 K": 33, "600 K": 35, "900 K": 39}, "b": {"300 K": 53, "600 K": 57, "900 K": 63}, "c": {"300 K": 74, "600 K": 75, "900 K": 78}}, "undoped_carriers_of_each_sign_per_cm3": {"300 K": 7.7e+20, "600 K": 8.7e+20, "900 K": 1e+21}, "fermi_level_below_the_valence_band_top_eV": {"300 K": [0.2, 0.2, 0.2, 0.27], "600 K": [0.2, 0.2, 0.21, 0.27], "900 K": [0.2, 0.2, 0.21, 0.27]}, "conductivity_mass_in_electron_masses": {"300 K": [0.68, 0.68, 0.69, 0.8], "600 K": [0.75, 0.75, 0.76, 0.87], "900 K": [0.87, 0.87, 0.88, 0.98]}, "seebeck_mass_in_electron_masses": {"300 K": [1.2, 1.2, 1.2, 1.2], "600 K": [1.3, 1.3, 1.3, 1.2], "900 K": [1.3, 1.3, 1.3, 1.2]}, "highest_power_factor_over_relaxation_time_1e10_W_per_m_K2_s": {"300 K": 0.29, "600 K": 0.74, "900 K": 0.8}, "doping_at_that_power_factor_per_cm3": {"300 K": 1e+21, "600 K": 1e+21, "900 K": 1e+21}, "seebeck_coefficient_at_that_power_factor_microvolt_per_K": {"300 K": 7, "600 K": 11, "900 K": 11}, "overlap_of_these_bands_eV": 0.35}, "structure": {"cell": {"a": 6.491, "b": 4.131, "c": 7.453}, "sites": [["Sc", "4c", 0.0143, 0.25, 0.1895], ["Ir", "4c", 0.1621, 0.25, 0.5576], ["Ge", "4c", 0.283, 0.25, 0.8785]], "relaxed_in": "r²SCAN", "starting_structure": "a calculated one from the Materials Project"}, "ground_state": {"method": "r²SCAN", "program": "dft", "energy_above_hull_meV_per_atom": 0, "magnetic_order": "none"}, "notes_on_the_results": {"notes": ["The undoped crystal's own electrons and holes change the coefficient by 10 μV/K or more up to 10²¹ per cm³ at 300 K, up to 10²¹ at 600 K and up to 10²¹ at 900 K, and the second set's often at heavier doping and lower temperature too. Those values, of which some even have their sign reversed, hang on the overlap, and on giving electrons and holes the same relaxation time. HSE06 gives these bands no gap.", "The bands have an overlap of 0.35 eV, against an overlap of 0.41 eV without spin–orbit coupling. A narrow gap or an overlap can change much with the method, and these results with it.", "Within 0.3 eV of their top, the valence bands have maxima at the zone-boundary point k = (0.5, 0, 0) (one valley, shared by 2 bands) and at Γ (one valley, 0.06 eV lower). Here k is in the reciprocal axes of the conventional cell. Valleys with a barrier of under 15 meV between them count as one.", "If the real crystal has a gap, even HSE06 may leave it too narrow or closed, since the structure was relaxed without one, which can move the bonds that set it.", "The undoped values hang on the overlap, and the coefficient above all on the assumption that electrons and holes have the same relaxation time. At 300, 600 and 900 K the two sets disagree even in its sign, so the bands alone don't settle it.", "The highest power factor is sought among the dopings of 10¹⁷ to 10²¹ per cm³ that give the coefficient the carriers' own sign, and leave the Fermi level within 0.5 eV of the overlap. At 300, 600 and 900 K it is still rising at one of those limits. At 300, 600 and 900 K its coefficient is under 100 μV/K in size, so the carriers' own conduction of heat would leave a poor thermoelectric."]}, "run_times": {"this_property": ["r²SCAN+SOC single point with band energies, 6 runs (12 atoms, 240 k-points): from 38 s (bands at 45 k-points) to 1.8 min (bands at 214 k-points) on 16 vCPUs (AMD EPYC), summing to 6.7 min.", "BoltzTraP2, band interpolation and Boltzmann transport (12 atoms, 12 bands, 714 irreducible k-points): 21 s on 4 vCPUs (AMD EPYC).", "BoltzTraP2, band interpolation and search for valleys (12 atoms, 12 bands, 714 irreducible k-points): 17 s on 4 vCPUs (AMD EPYC).", "Together these used 1.8 vCPU-hours."]}}